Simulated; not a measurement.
{"formula": "CaS3O10", "space_group": "P2_1/c", "property": "point defect", "of": {"defect": "interstitial Cu"}, "method": {"name": "r²SCAN supercell at one k-point, searched from several starting structures in PBEsol, corrected for its size, and set against HSE06's band edges", "program": "VASP 6.6.1, with our DFT code for the band edges and the permittivity, and pydefect 0.10.1 for the correction"}, "notes": ["Charges from +3 to −1 were calculated, in a supercell of 112 atoms whose images lie 12.4 Å apart. There, at one mean-value k-point, away from Γ, VASP relaxed 13 defect structures with PBEsol, and then, with r²SCAN, the best at each charge that the defect held. A relaxation stops, often at its first step in the second functional, once it is predicted to gain under 4 meV more in the first or 8 meV in the second, and that gain is counted. One that runs out of steps may have up to 50 meV left. The size correction (after Kumagai and Oba) uses a static permittivity of 5.3 to 6.1 by axis.", "Each charge's spin was chosen at a k-point that splits degenerate levels, and in PBEsol unless another came close there, so a higher one may be the true one. Only its likeliest places were calculated, so a lower one may have been missed. Only the nearest neighbours are listed, so longer bonds may be left out.", "The remaining notes are on the crystal's structure and ground state.", "The gap in r²SCAN is typically 20 to 30% too narrow, by our tests."], "caution": "Some of these results are doubtful; see the notes after them.", "structure": {"cell": {"a": 8.425, "b": 9.075, "c": 12.935, "beta": 128.83}, "sites": [["Ca", "4e", 0.2259, 0.2253, 0.0228], ["S", "4e", 0.0556, 0.0763, 0.2128], ["S", "4e", 0.2961, 0.612, 0.1388], ["S", "4e", 0.3533, 0.6645, 0.502], ["O", "4e", 0.0078, 0.5759, 0.6728], ["O", "4e", 0.0918, 0.6552, 0.0795], ["O", "4e", 0.1182, 0.1609, 0.1497], ["O", "4e", 0.1646, 0.1045, 0.3511], ["O", "4e", 0.1784, 0.6497, 0.3488], ["O", "4e", 0.3196, 0.5644, 0.5716], ["O", "4e", 0.328, 0.0423, 0.6338], ["O", "4e", 0.3299, 0.6721, 0.0273], ["O", "4e", 0.4526, 0.6863, 0.26], ["O", "4e", 0.4608, 0.1578, 0.9793]], "relaxed_in": "r²SCAN", "starting_structure": "a calculated one from the Materials Project"}, "values": {"stable_charges": null, "transition_levels": null, "formation_energy_with_fermi_level_at_valence_band_top_eV": null, "formation_energy_with_fermi_level_in_mid_gap_eV": null}, "ground_state": {"method": "r²SCAN", "program": "our DFT code", "energy_above_hull_meV_per_atom": 0, "magnetic_order": "none"}, "notes_on_the_results": {"notes": ["The band edges are HSE06's, by our DFT code, 7.3 eV apart. Aligned by the mean electrostatic potential, HSE06's valence-band top lies 0.86 eV below r²SCAN's, and its conduction-band bottom 0.53 eV above r²SCAN's, whose gap is 5.89 eV with the supercell's settings. Unless it is said below, a deep level stays put while those edges move, so its depth changes by that edge's shift.", "The defect's levels aren't settled, since at a charge of +3 a run didn't finish or didn't settle.", "The study goes on without counting those runs of the defect, so none of the numbers below is settled. As the Fermi level rises through the gap, the defect's charge goes from +2 to +1, then −1. (+2/+1) lies 1.27 eV above the valence-band top and 6.01 eV below the conduction-band bottom. (+1/−1) lies 3.10 eV above the valence-band top and 4.18 eV below the conduction-band bottom. It takes more than one electron at once, but there the charge 0 lies 0.08 eV higher, so near that a negative U isn't shown.", "At a charge of +1, it has 4 O at 1.97 to 2.35 Å. At a charge of +2, with one unpaired electron and 70% of the atoms' spin on one Cu, it has 4 O at 1.91 to 2.14 Å. At a charge of −1, it has 2 O at 1.99 to 2.13 Å and 1 S at 2.11 Å, and 2 O atoms have moved 2.1 to 2.2 Å off their sites.", "Formation energy, not settled: 1.72 eV with the Fermi level in mid-gap (−2.12 eV at the valence-band top and −1.92 eV at the conduction-band bottom), under the conditions of growth that favour the defect most, with a chemical potential, counted from the element at 0 K, of −1.06 eV for Cu, in equilibrium with elemental S, solid CaS₂O₇ (structure by analogy) and solid CuS₂O₇ (structure by analogy). Where the energy is below zero, the defect would form until it had moved the Fermi level.", "At a charge of +1 the defect can capture an electron from the conduction-band bottom, which frees 4.09 eV. Its luminescence isn't settled, since its levels aren't, so these numbers are only for information. The atoms then rearrange, by 22.1 amu^½ Å in mass-weighted distance, and give 3.69 eV to phonons, so the emission peaks at 0.41 eV. Of that relaxation, 0.32 eV is the correction for the cell's size, mostly for the ions' polarisation beyond it. The motion and its forces are only those within the cell. An atom moves by 1.5 Å or more, so that distance is too long if a like site lies nearer. By the forces that set off that motion, the phonons' mean energy is 15 meV, and so the Huang–Rhys factor is 243. That makes the band 0.56 eV wide at half its height in the cold, and 1.04 eV at 300 K. The two states' parabolas cross 0.01 eV up, which is the classical barrier to capture without light. Any error in HSE06's gap passes into these energies. This capture is at the level (+1/0), 3.19 eV above the valence-band top and 4.09 eV below the conduction-band bottom. That isn't among the levels above, since the state at a charge of 0 misses being stable by 0.08 eV where it comes nearest. In that state, with one unpaired electron and 52% of the atoms' spin on one Cu, it has 3 O at 1.89 to 2.15 Å and 1 S at 2.21 Å, and 2 O atoms have moved 1.9 Å off their sites.", "At a charge of +3 at least one starting structure didn't settle, or rearranged the whole cell, and is left out. Where Cu has a partly filled d or f shell, its levels are less sure, since r²SCAN misplaces such a shell."], "on_the_method": {"known_error": "This sort of defect wasn't checked systematically, but donors' levels deeper than 0.1 eV were 0.4 eV from measured ones on average, and anion vacancies' 0.6 eV; formation energies were 0.5 eV off for Schottky and Frenkel pairs, nearly all in halides, and a like calculation of neutral oxygen vacancies was 0.8 eV off."}}, "run_times": {"this_property": ["Our DFT code, r²SCAN single point (56 atoms, 12 k-points): 20 s on 4 vCPUs (Intel Xeon 6975P-C).", "Our DFT code, HSE06 single point with band energies (56 atoms, 8 k-points, bands at 1 k-point): 3.1 min on 32 vCPUs (AMD EPYC).", "Our DFT code, r²SCAN single point with band energies (56 atoms, 36 k-points, bands at 4 k-points): 16 s on 16 vCPUs (AMD EPYC).", "Our DFT code, r²SCAN DFPT Γ-point phonons, permittivity and Born charges with their ground state (56 atoms, 12 k-points, further k-points of its own for the field's response): 3.6 min on 16 vCPUs (AMD EPYC).", "pydefect, finite-size charge corrections, 15 runs: 2 to 3 s each on 4 vCPUs (AMD EPYC), summing to 33 s.", "Its runs, timed or not, include those on the perfect crystal, and any on an element, but not those behind its hull of competing phases."]}}